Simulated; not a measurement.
{"formula": "Rb2NaAlAs2", "space_group": "Ibam", "property": "lattice thermal conductivity", "of": {"temperature_K": 600}, "method": {"name": "the phonons' Boltzmann equation with three-phonon, four-phonon and isotope scattering, and wave-like tunnelling between branches, on forces from r²SCAN+rVV10", "program": "The DFT code, phono3py 4.13 and FourPhonon 1.3, with our own scripts for the force constants", "known_error": "In our tests near 300 K, some in PBEsol, crystals that were too anharmonic for this method or had imaginary modes came out at 0.3 to 4 times the measured value."}, "notes": ["The crystal is taken as perfectly ordered, and any mixing of its elements on one kind of site, as in a solid solution, would usually lower the conductivity, and greatly if their masses differ widely.", "Wavevectors q are in the reciprocal axes of the conventional cell. After ≡ comes the shortest equivalent one.", "The remaining notes are on the crystal's structure and ground state.", "The gap in r²SCAN+rVV10 is typically 20 to 30% too narrow, by our tests."], "caution": "Some of these results are doubtful; see the notes after them.", "structure": {"cell": {"a": 6.785, "b": 15.429, "c": 6.514}, "sites": [["Rb", "8j", 0.2303, 0.1751, 0], ["Na", "4a", 0, 0, 0.25], ["Al", "4b", 0.5, 0, 0.25], ["As", "8j", 0.2012, 0.4104, 0]], "relaxed_in": "r²SCAN+rVV10", "starting_structure": "a calculated one, made by putting other elements into a structure from the Materials Project or the Crystallography Open Database and relaxing it with the learned potential PET-OMat"}, "values": {"conductivity_W_per_m_K": null}, "ground_state": {"method": "r²SCAN+rVV10", "program": "dft", "energy_above_hull_meV_per_atom": 0, "magnetic_order": "none"}, "notes_on_the_results": {"notes": ["The conductivity isn't settled, since in displacements as large as thermal motion's at 600 K the cubic forces are 32.8% of the harmonic ones, and we trust force constants of the lattice at rest only up to 30%. Its phonons' widths are on average 4.1% of their frequencies. The fitted force constants give no imaginary phonon.", "The solution itself came to 1.02 W/(m K), as a mean over directions. That and the figures below may be far off, and count as no values. In our tests, crystals that were too anharmonic mostly came out at 0.4 to 0.9 times their measured conductivities, but CuI at 4 times. The force constants were fitted to the forces in 118 randomly displaced supercells, with Born charges found by perturbation theory with r²SCAN.", "By direction, the solution came to 1.02 W/(m K) along a, 0.56 along b and 1.48 along c.", "The heat capacity is 1.44 MJ/(m³ K). In displacements as large as classical thermal motion's, the cubic forces are 33% of the harmonic ones. The strongest bonds set that figure, which says little of a loosely held atom. Over all the modes, most of which carry little heat, the phonons' widths are on average 4.1% of their frequencies. Four-phonon collisions make 15% of the scattering of those that carry the heat.", "Half of the heat is carried by phonons below 36 cm⁻¹, and nine tenths below 139, in a spectrum that reaches 335 and whose widest gap runs from 225 to 253. Half is carried by free paths of over 13 nm, in modes that hold 1.2% of the heat capacity. Half is carried by phonons that are faster than 2.0 km/s, and half by those that live longer than 5.3 ps. These medians follow whichever modes still carry the heat, so more scattering can raise them. Those figures are of the mean over directions. In the worst one, half of the heat is carried by modes that hold 0.37% of the heat capacity, and the carriers' velocities have a median component that way of 1.2 km/s, and their lifetimes a median of 8.5 ps. In the best, those are 1.1%, 1.6 km/s and 4.4 ps.", "By frequency, in steps of 25 cm⁻¹ from zero, the shares of the heat are 31, 36, 10, 6, 5, 3, 1, 2 and 2%, with 4% above 225. By branch, counted from the lowest at each wavevector, the first 6 carry 24, 25, 22, 1, 1 and 1%, and the other 30 together 27%.", "These are the 8 modes with the largest shares of the heat on this mesh of 810 wavevectors, each with its number of equivalent wavevectors, its frequency, speed and lifetime, and their joint share: branch 3 at q = (0, 1/5, 1/9), ×4, 26 cm⁻¹, 3.7 km/s, 15 ps, 2.3%; branch 3 at q = (0, 0, 1/9), ×2, 23 cm⁻¹, 4.0 km/s, 20 ps, 2.2%; branch 3 at q = (1/9, 1/5, 1/9), ×8, 32 cm⁻¹, 3.5 km/s, 8.6 ps, 2.0%; branch 2 at q = (1/9, 1/5, 0), ×4, 16 cm⁻¹, 2.3 km/s, 28 ps, 1.6%; branch 2 at q = (1/9, 0, 0), ×2, 14 cm⁻¹, 2.5 km/s, 40 ps, 1.6%; branch 2 at q = (0, 1/5, 1/9), ×4, 16 cm⁻¹, 2.4 km/s, 27 ps, 1.6%; branch 3 at q = (1/9, 0, 1/9), ×4, 30 cm⁻¹, 3.6 km/s, 11 ps, 1.6%; branch 2 at q = (0, 0, 1/9), ×2, 14 cm⁻¹, 2.5 km/s, 35 ps, 1.5%. The modes nearest Γ also stand for the longer waves that the mesh misses, so their shares, and those of the lowest frequencies, depend on the mesh.", "It would be 17% higher without four-phonon scattering, the same with one isotope of each element, and the same by relaxation times, which treat every collision as resisting the flow. Tunnelling between modes gives 12% of it, or 0.12 W/(m K), which is left out of the shares of the heat above. Our own correction for the longest sound waves, which phono3py's mesh samples poorly, gives 10% of the conductivity. In grains of 100 nm, whose walls scatter every phonon, it is 0.86 W/(m K), or 84% as much. That includes 0.12 W/(m K) of tunnelling, which was calculated again with the walls' scattering added to the modes' widths. Of the heat in those grains, tunnelling aside, half is carried below 42 cm⁻¹ and nine tenths below 169, and the lowest three branches carry 65%. With tunnelling, the conductivity within such a grain is 0.84 W/(m K) along a, 0.46 along b and 1.27 along c. Tunnelling isn't calculated again for the mean values without four-phonon scattering and with one isotope of each element, but is held at 0.12 W/(m K).", "By the fitted force constants, the lowest optical mode at Γ is 64 cm⁻¹, moving the atoms mostly along c, with 99% of its kinetic energy on Rb; and the lowest mode of the waves that double the cell, at the zone-boundary point q = (0, 0, 1) ≡ (0, 1, 0), is 26 cm⁻¹, moving the atoms mostly along a, with 46% of its kinetic energy on As and 38% on Rb. Under 40 cm⁻¹ the fit can be off by tens of cm⁻¹, and can hide a weak instability. A mode can be low because its atoms are heavy, so these shares needn't show which atom is held most loosely.", "At 600 K its phonons are strongly damped. Heat then also shifts their frequencies, which is left out, and can change the value by a third or more.", "A separate calculation of its harmonic spectrum, by frozen waves, found no imaginary mode at its own wavevectors."]}, "run_times": {"this_property": ["Drawing of randomly displaced supercells: 1 s on 4 vCPUs (Intel Xeon).", "r²SCAN+rVV10 single point, 122 runs: from 5 s (48 atoms, 4 k-points) to 39 s (36 atoms, 18 k-points) on 16 vCPUs, summing to 22 min.", "r²SCAN DFPT permittivity and Born charges with their ground state (12 atoms, 48 k-points, further k-points of its own for the field's response): 73 s on 16 vCPUs (Intel Xeon).", "phono3py and FourPhonon, phonon Boltzmann transport with three-phonon scattering and randomly sampled four-phonon processes, after a fit of force constants to given forces (12 atoms, 810 three-phonon q-points): 4.6 min on 16 vCPUs (Intel Xeon).", "Together these used 7.4 vCPU-hours."]}}